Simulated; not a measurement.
{"formula": "Pd2Pt4Cu", "space_group": "C2/m", "property": "optical response and colour of a metal", "method": {"name": "r²SCAN", "program": "dft", "known_error": "In our tests on 21 metals, its reflectance near 633 nm missed the measured one by 4 percentage points in the median, but by 19 to 28 in copper, TiN and AuAl₂, and in an earlier test by 38 in VN."}, "notes": ["The spectrum is that of independent particles, without local fields or spin–orbit coupling. The free electrons' damping isn't calculated, but taken as 0.1 eV. The transitions between bands are smeared by 0.1 eV, and their lifetimes, which would smooth peaks and dips, are left out.", "A reflectance is a flat surface's at normal incidence, and the colour is that of its mirror reflection in daylight. They and ε are means over polarisations. The film is free-standing and has that mean ε, and the sunlight is AM1.5G. The sphere is far smaller than the wavelength, and a value for a range is a mean over photon energy.", "The lowest plasmon is taken as the first energy at which ε₁ rises through zero with an ε₂ under 2, or under 5 if that zero is sharp."], "values": {"unscreened_plasma_energy_of_free_electrons_eV": 4.17, "least_unscreened_plasma_energy_over_polarisations_eV": 3.7, "polarisation_of_plasmon_and_onset": "in the direction in which the crystal conducts best", "lowest_plasmon_eV": null, "interband_onset_eV": null, "reflectance_percent": {"450 nm": 69, "550 nm": 74, "633 nm": 76, "650 nm": 77}, "permittivity_at_633_nm": {"ε1": -22, "ε2": 22}, "interband_ε2": {"0.5 eV": 240, "0.75 eV": 113, "1 eV": 66, "1.25 eV": 45, "1.5 eV": 35, "2 eV": 21, "3 eV": 11, "5 eV": 4.6}, "plasmonic_quality_−ε1/ε2_at_633_nm": 0.99, "colour_CIELAB": {"L*": 89, "a*": 1, "b*": 4, "C*": 4}, "sunlight_absorbed_by_an_opaque_piece_percent": 22, "daylight_through_a_10_nm_film_percent": 19, "width_of_hyperbolic_range_eV": 0.0, "absorption_of_a_small_sphere_in_water_um2_per_um3": {"400 to 700 nm": 12, "700 to 1350 nm": 2.2}, "mean_interband_ε2_from_800_to_2500_nm": 85}, "structure": {"cell": {"a": 8.693, "b": 3.897, "c": 6.137, "beta": 98.56}, "sites": [["Pd", "4i", 0.2864, 0, 0.864], ["Pt", "4i", 0.1439, 0, 0.4229], ["Pt", "4i", 0.4323, 0, 0.283], ["Cu", "2a", 0, 0, 0]], "relaxed_in": "r²SCAN", "starting_structure": "a calculated one from the Alexandria database"}, "ground_state": {"method": "r²SCAN", "program": "dft", "energy_above_hull_meV_per_atom": 37, "magnetic_order": "none"}, "notes_on_the_results": {"notes": ["The free electrons' plasma energy is 4.17 eV (4.5 at 16° from c, 4.3 along b and 3.7 at 24° from a). The plasmon is given for light polarised in the direction in which the crystal conducts best. That polarisation's ε₁ first rises through zero at 7.45 eV, but with an ε₂ of 3.4 that is too damped to count as a plasmon. With such a loss a zero counts only if its width is under a fifth of its energy, and this one's width is more than that energy. That polarisation has no plasmon up to 24 eV.", "For light polarised in the direction in which the crystal conducts best, the ε₂ of the transitions between bands is already over 1 at 0.3 eV, the lowest energy that is looked at, so no onset is given.", "The absorption of a small sphere of it in water has no strong, clear peak between 0.5 and 5 eV, but rises to 111 μm² per μm³ by 5 eV. The sphere's plasmon needs ε₁ near −3.5 and a small ε₂.", "From 6.56 eV to 6.85 eV, ε₁ is negative for one polarisation and positive for another, and that is the widest of several such stretches. But to count as hyperbolic it has to be larger in size than ε₂ in both, and no such range is 0.05 eV wide. Within that stretch it comes nearest at 6.80 eV, where ε is −0.12 + 3.9i at 37° from a and 0.03 + 3.9i along b."]}, "run_times": {"this_property": ["r²SCAN single point with independent-particle optics (7 atoms, 576 k-points, 127 bands, k·p interpolation between the k-points): 2.6 min on 4 vCPUs (AMD EPYC)."]}}